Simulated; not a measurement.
{"fragment": "Hf(N(CH3)2)4", "formula": "HfC8H24N4", "face": "HfSi(210)", "about": "Part of a network of reactions for the thermal atomic layer deposition of HfSi on itself. The slab was cut from the crystal at rev-vdW-DF2's lattice (a = 6.878, b = 3.778, c = 5.234 Å), and is 6.0 Å thick, with its lowest 42% of atoms held and Si outermost. In rev-vdW-DF2 it had the lowest surface energy of 39 endings of 9 low-index faces that aren't polar, each in its smallest cell, at chemical potentials midway between those of the film's equilibria with its two neighbouring solids. In rev-vdW-DF2's tests of this slab with Cl, CO and an adatom, a finer k-mesh than the energies' moved an energy of adsorption by up to 0.004 eV (0.2%), a wider cell (where the site was the same) by 0.009 eV (0.5%), and more held layers by 0.07 eV (4.1%), where the percentages are of those energies' mean size.", "method": "Plane-wave PAW DFT. rev-vdW-DF2 made the structures and vibrations, from starts that learned potentials proposed, and r²SCAN+rVV10, optB88-vdW and RPBE are single points on those structures. optB88-vdW is close kin to rev-vdW-DF2, so their agreement shows little, and RPBE has no dispersion, so it binds large fragments too weakly. A star marks what is adsorbed. Each fragment is alone in its cell on a clean face, where a film that grows is crowded and rough. Energies are electronic, with no zero-point energy unless they say so. The slab is Hf48Si48, with its lowest 40 atoms held, in a cell of 2.14 nm² by 25 Å, with a dipole correction. Its k-mesh is 2×2 shifted for structures and 2×2 shifted for energies, which are extrapolated from a Gaussian smearing of 0.2 eV. Each energy had a search for lower electronic states. rev-vdW-DF2's also tested for a magnet, and the other methods have spin only where it found one. Free molecules and solids were relaxed in rev-vdW-DF2 too, in cells and meshes of their own, and each method has one cutoff for them and the slab. Atoms count as bonded within 1.22 times the sum of their covalent radii plus 0.1 Å, and hollows of different stacking aren't told apart. Wavenumbers are with the slab held still, so by the reduced mass the stretch of a bond to one of its atoms is too low, by up to about half where that atom is much the lighter.", "search": "The learned potential PET-MAD relaxed 112 starts, which were made by bringing the free molecule down onto the face, and as that could put its centre on the slab, 72 more that were docked. It then tried 96 changes to the lowest. Another learned potential relaxed 144 more starts. DFT relaxed 4 of the proposed structures.", "known_errors": ["Against 9 binding energies of H, O and small molecules on Ru, Rh and Ir, derived from measurements, the mean absolute error was 0.33 eV (29% of the mean size) in rev-vdW-DF2, 0.49 (43%) in r²SCAN+rVV10, 0.33 (29%) in optB88-vdW and 0.29 (25%) in RPBE. In rev-vdW-DF2, all of them were too strong. RPBE's error is mostly that of NH₃ and two alkanes, which it binds too weakly or not at all. In rev-vdW-DF2, 7 differences between them of over 0.2 eV (0.61 on average) were 25% off, and 100% had the right sign. So rev-vdW-DF2 missed our pass mark (0.2 eV and 25%, with differences under 50% off and 85% right in sign). Trends between faces are barely tested. No measured case had a halogen, a precursor or a large ligand, or was on Mo or a compound.", "In all 26 whole reactions that were checked against tabulated enthalpies (of metal halides, carbonyls and RuO₄), all four methods put the way from the gaseous precursor to the film too far uphill, by a mean 1.6 to 1.9 eV a molecule (47% to 57% of the mean size). Their spread doesn't show this error, and how it's shared among the steps is unknown.", "A random 75 early fragments were searched again, about three times as hard and from another seed. In rev-vdW-DF2 that found a state over 0.1 eV lower (3% of a mean formation energy) in 6 of them, by at most 0.8 eV. The larger ones among them had had about 50 to 65 starts on PET-MAD, where later ones have 112."], "adsorption_energy_eV": {"reaction": "Hf(N(CH3)2)4(g) → Hf(N(CH3)2)4*", "rev-vdW-DF2": -2.79, "r²SCAN+rVV10": -3.09, "optB88-vdW": -2.88, "RPBE": 0.2, "range": "3.29 eV, 147% of their mean size (0.30 eV without RPBE)", "signs": "differ, but only by RPBE's"}, "formation_energy_eV": {"reaction": "Hf(solid) + 8 CH4(g) + 4 NH3(g) → Hf(N(CH3)2)4* + 10 H2(g)", "rev-vdW-DF2": 2.93, "r²SCAN+rVV10": 3.53, "optB88-vdW": 2.49, "RPBE": 7.73, "range": "5.24 eV, 126% of their mean size (1.04 eV without RPBE)", "signs": "agree"}, "desorption": {"about": "Whole, by detailed balance with an ideal gas, assuming that every collision sticks with no barrier, on 15 sites a nm². It may react sooner. The adsorbate's atoms vibrate harmonically on a rigid slab, with imaginary modes and those under 50 cm⁻¹ raised to that, which understates the entropy of what is loosely bound.", "°C": [200, 300, 400], "rev-vdW-DF2_zero_point_change_on_adsorbing_eV": 0.12, "free_energy_of_adsorption_at_10_Pa_eV": {"rev-vdW-DF2": [-0.82, -0.42, -0.02], "r²SCAN+rVV10": [-1.11, -0.71, -0.32], "optB88-vdW": [-0.9, -0.5, -0.11]}, "log10_rate_constant_per_s": {"rev-vdW-DF2": [-5.1, -0.1, 3.4], "r²SCAN+rVV10": [-8.2, -2.7, 1.2], "optB88-vdW": [-6.0, -0.8, 2.8], "range": [3.1, 2.6, 2.2]}, "unbound_at_this_structure_or_too_weakly_bound_for_a_rate_in": ["RPBE"]}, "in_rev-vdW-DF2": {"bonded": "Hf to 3 Hf and 2 Si; N to 1 Hf (×3); C to 1 Hf; H to 1 Hf", "bonds_to_the_slab_Å": {"Hf1–Si(s)": [2.87, 2.87], "Hf1–Hf(s)": [3.44, 3.52, 3.59], "N15–Hf(s)": [2.31], "N24–Hf(s)": [2.3], "N33–Hf(s)": [2.5], "C34–Hf(s)": [2.85], "H37–Hf(s)": [2.34]}, "own_bonds_Å": {"Hf1–N6": 2.08, "C2–N6": 1.45, "N6–C7": 1.46, "Hf1–N15": 2.25, "C11–N15": 1.49, "N15–C16": 1.48, "Hf1–N24": 2.34, "C20–N24": 1.49, "N24–C25": 1.49, "Hf1–N33": 2.24, "C29–N33": 1.48, "N33–C34": 1.47}, "bader_charge_e": -0.41, "bader_charges_e": {"Hf1": 2.14, "C2": 0.36, "N6": -1.15, "C7": 0.33, "C11": 0.27, "N15": -1.21, "C16": 0.27, "C20": 0.27, "N24": -1.2, "C25": 0.29, "C29": 0.29, "N33": -1.17, "C34": 0.24}, "work_function_eV": {"clean": 4.4, "with_it": 3.67}, "d_band_centre_of_the_bonded_atoms_when_clean_eV": 1.39, "largest_move_of_a_slab_atom_Å": 0.25, "wavenumbers_cm-1": "52 54 69 82 94 98 99 124 130 135 153 164 175 185 200 214 222 230 242 245 257 268 270 276 288 295 309 314 331 334 338 394 413 428 431 476 489 492 510 864 868 881 927 984 993 1003 1045 1051 1060 1061 1062 1064 1069 1071 1096 1112 1114 1119 1121 1166 1176 1179 1227 1332 1371 1374 1382 1388 1395 1399 1404 1405 1411 1418 1419 1425 1428 1432 1435 1437 1442 1446 1448 1453 1458 1468 1477 2738 2803 2838 2846 2848 2866 2876 2880 2883 2887 2906 2910 2933 2934 2940 2941 2955 2965 2978 2982 2983 3046 3050 3058", "poses_and_their_eV_above_it_on_the_structures_mesh": [["Hf to 3 Hf and 2 Si; N to 1 Hf (×3); C to 1 Hf; H to 1 Hf", 0.0], ["Hf to 3 Hf and 1 Si; N to 1 Hf (×2)", 0.04], ["Hf to 3 Hf and 1 Si; N to 1 Hf (×2)", 0.06], ["Hf to 2 Hf and 1 Si; N to 1 Hf (×2)", 0.08]], "structure_Å": "Hf1 0.00 0.00 1.95; C2 -0.16 0.69 5.19; H3 -0.02 1.74 4.93; H4 0.64 0.42 5.92; H5 -1.13 0.59 5.72; N6 -0.10 -0.18 4.03; C7 -0.20 -1.56 4.49; H8 -0.12 -2.28 3.66; H9 0.60 -1.81 5.21; H10 -1.17 -1.75 5.00; C11 -1.43 2.86 2.78; H12 -1.50 2.49 3.81; H13 -2.40 2.69 2.29; H14 -1.26 3.95 2.82; N15 -0.34 2.22 2.00; C16 0.95 2.73 2.53; H17 1.15 2.40 3.56; H18 1.79 2.40 1.89; H19 0.97 3.84 2.51; C20 2.36 -2.15 2.59; H21 1.63 -2.86 2.15; H22 3.37 -2.55 2.39; H23 2.23 -2.14 3.69; N24 2.20 -0.78 2.03; C25 3.05 0.07 2.90; H26 4.08 -0.34 2.95; H27 2.65 0.10 3.93; H28 3.13 1.09 2.51; C29 -3.02 -0.29 2.62; H30 -3.01 0.79 2.47; H31 -2.83 -0.51 3.69; H32 -4.04 -0.65 2.38; N33 -2.02 -0.96 1.76; C34 -2.18 -2.40 2.04; H35 -2.26 -2.61 3.12; H36 -3.11 -2.81 1.59; H37 -1.28 -2.98 1.71; Si(s) 0.40 0.43 -0.85; Hf(s) -2.16 -0.46 -0.68; Hf(s) -0.90 2.64 -0.20; Hf(s) 2.73 -0.91 -0.20; Si(s) 0.20 -1.94 -0.14; Hf(s) -1.78 -3.72 -0.45"}, "run_times": ["a search for a fragment's poses with the learned potential PET-MAD (133 atoms): 2,326 s on 16 vCPUs (AMD EPYC).", "relaxations with a learned potential, and not DFT (133 atoms): 51 s on one shared H100.", "rev-vdW-DF2 relaxation of a slab, 5 runs (96 to 133 atoms): 89 to 2,199 s each on 16 vCPUs (AMD EPYC, Intel Xeon).", "rev-vdW-DF2 single point on a slab, with a search for lower electronic states, 4 runs (96 to 133 atoms): 130 to 1,044 s each on 16 vCPUs (AMD EPYC, Intel Xeon).", "r²SCAN+rVV10 single point on a slab, with a search for lower electronic states, 2 runs (96 to 133 atoms): 315 to 327 s each on 16 vCPUs (Intel Xeon).", "optB88-vdW single point on a slab, with a search for lower electronic states, 2 runs (96 to 133 atoms): 138 to 183 s each on 16 vCPUs (Intel Xeon).", "RPBE single point on a slab, with a search for lower electronic states, 2 runs (96 to 133 atoms): 66 to 192 s each on 16 vCPUs (AMD EPYC, Intel Xeon).", "rev-vdW-DF2 force constants of an adsorbate by finite differences in the DFT code, 7 runs (133 atoms): 1,617 to 3,071 s each on 16 vCPUs (AMD EPYC, Intel Xeon)."]}